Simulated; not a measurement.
{"formula": "Sr3FeO4F", "space_group": "I4/mcm", "property": "refractive index and optical absorption", "method": {"name": "r²SCAN+U by independent particles, moved to HSE06's gap, without excitons, local fields, phonons or spin–orbit coupling", "program": "dft", "known_error": "We have no test on magnets, and in our tests on 54 other crystals with direct gaps over 1.2 eV, it missed the refractive index measured below the gap by 3% on average."}, "notes": ["In a magnet one shift for all transitions is crude, and those within an ion's own shell, which colour many such crystals, are missing.", "The onsets share the error of HSE06's gap. In our tests on 44 magnetic insulators of 3d metals, HSE06 missed the measured gap, mostly an edge of absorption, by 0.7 eV on average, and was usually too wide.", "The remaining notes are on the crystal's structure and ground state.", "In our tests on oxides, the gap in r²SCAN with a U missed measured ones by 0.5 eV on average, and was about as often too wide as too narrow.", "r²SCAN+U can choose the wrong magnetic order, or give one to a crystal that really has none."], "values": {"refractive_index_at_long_wavelengths": 1.84, "electronic_permittivity": 3.38, "refractive_index_at_589_nm": 1.87, "refractive_index_at_589_nm_by_polarisation": {"across c": 1.86, "along c": 1.9}, "birefringence_at_long_wavelengths": 0.041, "birefringence_at_589_nm": 0.047, "abbe_number": 35, "onset_of_direct_absorption_at_1_per_μm_eV": 4.59, "onset_above_band_gap_eV": 0.13, "onset_of_direct_absorption_at_10_per_μm_eV": 5.19, "direct_absorption_at_589_nm_per_μm": 0, "efficiency_of_an_ideal_solar_cell_0.5_μm_thick_by_direct_absorption_percent": 0.0}, "structure": {"cell": {"a": 6.775, "c": 11.459}, "sites": [["Sr", "4a", 0, 0, 0.25], ["Sr", "8h", 0.165, 0.665, 0], ["Fe", "4b", 0, 0.5, 0.25], ["O", "16l", 0.1495, 0.6495, 0.3564], ["F", "4c", 0, 0, 0]], "relaxed_in": "r²SCAN+U (U = 2.5 eV on Fe)", "starting_structure": "a guess, made by putting other elements into another crystal's structure, and relaxing or resizing it with learned potentials"}, "ground_state": {"method": "r²SCAN+U", "program": "dft", "energy_above_hull_meV_per_atom": 12, "magnetic_order": "antiferromagnetic"}, "notes_on_the_results": {"notes": ["Every transition is moved up by 1.13 eV, which makes the least direct gap 4.48 eV, as in HSE06. That is also its band gap, to within 0.02 eV.", "The transition across r²SCAN+U's least direct gap, at Γ, is weak: its Kane energy 2|p|²/m is 0.01 eV, as a mean over polarisations (0.02 across c and 0.00 along c). That is summed over the 2 transitions within about 0.03 eV of the lowest. The first transition at that point whose mean Kane energy is 1 eV or more lies 1.23 eV higher.", "The polarisations' onsets lie close together: their spread, from where one reaches 1 per μm to where all do, is 0.02 eV.", "Up to 11 eV, the mean ε₂, smoothed by 0.1 eV, has 6 peaks, of which the lowest in energy and the most prominent are 0.25 at 4.7 eV, 2.6 at 5.8 eV, 3.9 at 8.3 eV and 4.4 at 9.6 eV."]}, "run_times": {"this_property": ["HSE06 single point with band energies (18 atoms, 3×3×3 k-mesh, bands at 5 k-points, spin-polarised): 45 s on 16 vCPUs (AMD EPYC).", "r²SCAN+U single point with independent-particle optics (18 atoms, 144 k-points, 36-point k-mesh for the optics, 173 bands, k·p interpolation between the k-points, spin-polarised): 2.9 min on 4 vCPUs (AMD EPYC).", "r²SCAN+U single point with independent-particle optics (18 atoms, 144 k-points, 1 k-point for the optics, 70 empty bands, spin-polarised): 2.1 min on 4 vCPUs (AMD EPYC).", "Together these used 32 vCPU-minutes."]}}